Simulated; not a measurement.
{"formula": "CrFe7", "space_group": "I4/mmm", "property": "magnetocrystalline anisotropy and orbital moments", "method": {"name": "r²SCAN with spin–orbit coupling, in the projected form, by second variation, summed by tetrahedra, without the spins' canting", "program": "dft", "known_error": "On 20 ferromagnetic metals in our tests, given their measured structures and orders, it had the measured easy direction for 16 and the anisotropy constant within a factor of two for 10, but another order can reverse its sign. r²SCAN has no unique form for spins that can tilt. On 60 random magnets with small cells, in the DFT code but with smearing, older PAW data and coarser k-meshes, the spin–orbit part in its multicollinear form, which we trust less, differed from the projected form's by a median of 21%, and had the other sign for 6."}, "notes": ["The anisotropy is for 0 K, and includes the dipolar energy. We haven't tested the orbital moments against measurements.", "The remaining notes are on the crystal's structure and ground state.", "r²SCAN puts the magnetic metals Cr, Fe and Co too low in energy beside many of their compounds, so one that has been made can seem unstable, most of all where that element is among its competing phases.", "r²SCAN can give a metal moments that are too large, or that the real one lacks, and can choose the wrong order."], "values": {"anisotropy_constant_MJ_per_m3": -0.18, "anisotropy_energy_meV_per_magnetic_atom": -0.013, "easy_plane_at_right_angles_to": "c", "direction_is_clear_of_the_k_point_error": true, "field_that_turns_it_out_of_the_plane_T": 0.24, "spin_magnetisation_T": 1.82, "orbital_moments_μB": {"spins along c": {"Cr": -0.018, "Fe1": 0.045, "Fe2": 0.051, "Fe3": 0.049}, "spins along a": {"Cr": -0.02, "Fe1": 0.047, "Fe2": 0.049, "Fe3": 0.049}}}, "structure": {"cell": {"a": 4.043, "c": 11.505}, "sites": [["Cr", "2a", 0, 0, 0], ["Fe", "2b", 0, 0, 0.5], ["Fe", "4e", 0, 0, 0.251], ["Fe", "8g", 0, 0.5, 0.1267]], "relaxed_in": "r²SCAN", "starting_structure": "a calculated one from the Alexandria database"}, "ground_state": {"method": "r²SCAN", "program": "dft", "energy_above_hull_meV_per_atom": 31, "magnetic_order": "ferrimagnetic"}, "notes_on_the_results": {"notes": ["In the calculated order, spins are parallel out to 2.47 Å, and opposed in all of the Cr–Fe3 pairs at 2.49 Å and in none of the Fe1–Fe3 pairs at 2.49 Å. An element's sites are numbered as they come in the structure. The real crystal's pattern can be another.", "Spin–orbit coupling is added to the collinear state by second variation. In r²SCAN the spin moments within atomic spheres are Cr −2.65, Fe1 2.39, Fe2 2.70, Fe3 2.68 μB. The magnetic atoms are taken to be those of Cr, Fe1, Fe2 and Fe3.", "The spins lie in the plane at right angles to c. Along c they cost 0.0129 meV per magnetic atom more, so K = −0.176 MJ/m³, to within about 0.021 from the k-points and how they are summed.", "In meV per magnetic atom, the energy along a less that along c is made of −0.0023 from spin–orbit coupling in second variation with smearing, −0.0008 from removing the smearing and −0.0098 from the dipolar fields between the atoms (without a sample's shape). Half the change in each element's spin–orbit energy is Cr −0.0035, Fe +0.0008. That splits what two elements cause together equally between them, and would add up to the first part if second order were exact.", "Orbital moments are means over a site's atoms, projected on orthogonalised (Löwdin) atomic orbitals, in second variation, and positive where parallel to the atom's spin.", "As a magnet it has no easy axis, and so no magnetic hardness.", "The dipolar part is summed over the spin density of the run without spin–orbit coupling. It leaves out each atom's field on itself, taking an atom to be all the points that lie nearest to it. With touching spheres as the atoms, it would be −0.0096 meV per magnetic atom, in place of −0.0098.", "In its projected form, r²SCAN sees the spin density only along the direction that is being tested, so a tilt of the spins away from that direction has no exchange field. Symmetry lets the spins cant when they lie along some of these directions. The projected form leaves out the energy of that canting, which can exceed the whole anisotropy, and reverse its sign.", "The finest k-mesh has 4,096 points. The directions' energies are summed on it by tetrahedra, which have no smearing but converge more slowly with the k-mesh. The density, the spin and orbital moments and the elements' shares have a Gaussian smearing of 0.1 eV. The PAW data and the cutoff, of 561 eV, are the defaults of the DFT code."]}, "run_times": {"this_property": ["r²SCAN single point (8 atoms, 512 k-points, spin-polarised): 20 s on 4 vCPUs (Intel Xeon).", "NumPy and SciPy, dipolar sum over the spin density: 4 s on 4 vCPUs (Intel Xeon).", "r²SCAN single point with force-theorem magnetic anisotropy, continued from the converged state, 2 runs (8 atoms, 512 k-points, spin-polarised): 61 s and 3.0 min (4,096-point k-mesh for the non-self-consistent bands) on 4 vCPUs (Intel Xeon).", "Together these used 18 vCPU-minutes."]}}